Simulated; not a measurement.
{"formula": "Tb5Si3B", "space_group": "P6_3/mcm", "property": "optical response and colour of a metal", "method": {"name": "r²SCAN", "program": "our DFT code", "known_error": "In our tests on 21 metals, its reflectance near 633 nm missed the measured one by 4 percentage points in the median, but by 19 to 28 in copper, TiN and AuAl₂, and in an earlier test by 38 in VN."}, "notes": ["The spectrum is that of independent particles, without local fields or spin–orbit coupling. The free electrons' damping isn't calculated, but taken as 0.1 eV. The transitions between bands are smeared by 0.1 eV, and their lifetimes, which would smooth peaks and dips, are left out.", "A reflectance is a flat surface's at normal incidence, and the colour is that of its mirror reflection in daylight. They and ε are means over polarisations. The film is free-standing and has that mean ε, and the sunlight is AM1.5G. The sphere is far smaller than the wavelength, and a value for a range is a mean over photon energy.", "The 4f electrons of Tb are held in the core, so every transition from or to them is missing.", "The lowest plasmon is taken as the first energy at which ε₁ rises through zero with an ε₂ under 2, or under 5 if that zero is sharp. The strongest peak of energy loss can lie far higher. Over 8 eV ε₁ often grazes zero, so the plasmon can be many eV wide, and another zero could have counted. Its energy hasn't been tested against measurement.", "The remaining notes are on the crystal's structure and ground state.", "Tb is calculated as trivalent, with its 4f electrons held in the core, so their moment and levels are left out. Its PAW file is pslibrary's, regenerated with an added f projector that was set by agreement with VASP."], "values": {"unscreened_plasma_energy_of_free_electrons_eV": 2.18, "least_unscreened_plasma_energy_over_polarisations_eV": 1.66, "polarisation_of_plasmon_and_onset": "along c", "lowest_plasmon_eV": 14.73, "interband_onset_eV": null, "reflectance_percent": {"450 nm": 43, "550 nm": 44, "633 nm": 46, "650 nm": 46}, "permittivity_at_633_nm": {"ε1": 3.2, "ε2": 15}, "interband_ε2": {"0.5 eV": 38, "0.75 eV": 27, "1 eV": 27, "1.25 eV": 22, "1.5 eV": 18, "2 eV": 15, "3 eV": 12, "5 eV": 10}, "colour_CIELAB": {"L*": 73, "a*": 0, "b*": 1, "C*": 1}, "sunlight_absorbed_by_an_opaque_piece_percent": 50, "daylight_through_a_10_nm_film_percent": 31, "width_of_hyperbolic_range_eV": 0.0, "absorption_of_a_small_sphere_in_water_um2_per_um3": {"400 to 700 nm": 17, "700 to 1350 nm": 7.0}, "mean_interband_ε2_from_800_to_2500_nm": 25}, "structure": {"cell": {"a": 8.579, "c": 6.397}, "sites": [["Tb", "4d", "1/3", "2/3", 0], ["Tb", "6g", 0.2393, 0, 0.25], ["Si", "6g", 0.6005, 0, 0.25], ["B", "2b", 0, 0, 0]], "relaxed_in": "r²SCAN", "starting_structure": "a calculated one from the Materials Project"}, "ground_state": {"method": "r²SCAN", "program": "our DFT code", "energy_above_hull_meV_per_atom": 166, "magnetic_order_without_4f_moments": "none"}, "notes_on_the_results": {"notes": ["The free electrons' plasma energy is 2.18 eV (1.7 across c and 3.0 along c). The plasmon is given for light polarised along c, where the crystal conducts best. That polarisation's ε₁ first rises through zero at 0.97 eV, but with an ε₂ of 15 that is too damped to count as a plasmon. The lowest zero that is sharp, or has little loss, is the plasmon at 14.73 eV.", "Up to 8 eV, the mean ε₂ of the transitions between bands has a local peak of 10 at 5.0 eV. For light polarised along c, the ε₂ of the transitions between bands is already over 1 at 0.3 eV, the lowest energy that is looked at, so no onset is given. A clear window, in which it stays under 1 just above the plasmon, is looked for only where the plasmon lies under 5 eV.", "At 633 nm, depending on the polarisation, it reflects 43% across c and 52% along c, a contrast of 9 points.", "The absorption of a small sphere of it in water has no strong, clear peak between 0.5 and 5 eV, but rises to 43 μm² per μm³ by 5 eV. The sphere's plasmon needs ε₁ near −3.5 and a small ε₂.", "From 2.93 eV to 3.61 eV, ε₁ is negative for one polarisation and positive for another, and that is the widest of several such stretches. But to count as hyperbolic it has to be larger in size than ε₂ in both, and no such range is 0.05 eV wide. Within that stretch it comes nearest at 3.28 eV, where ε is 0.74 + 10i across c and −0.97 + 9.4i along c."]}, "run_times": {"this_property": ["Our DFT code, r²SCAN single point with independent-particle optics (18 atoms, 175 k-points, 165 empty bands, k·p interpolation between the k-points): 29 min on 4 vCPUs (AMD EPYC)."]}}